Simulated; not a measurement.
{"formula": "Pd8PtAl2", "space_group": "C2/m", "property": "orbital make-up of the electronic states", "method": {"name": "r²SCAN, with Löwdin's projections of the states", "program": "our DFT code", "known_error": "In our tests on 61 crystals, our DFT code and VASP agreed within 0.05 eV on a centre and 1 point on a share nine times in ten, but another choice of orbitals often changes a share by 10 to 60% of itself, and typically moves a centre by 0.1 eV, or by 0.3 for an early metal's d and 0.7 for a metal's p."}, "notes": ["Our DFT code projects the states on free atoms' orbitals, made orthogonal by Löwdin's method, and our own script averages over energy, so counts and shares are approximate.", "A shell's centre is the mean energy of the middle 80% of its filled states, over all its element's atoms, and its marks are the means around their 10% and 90% points. Its count includes its share of the bonds, so a formally empty shell has one too.", "Energies are from the Fermi level, and states are counted down to −12 eV, or −17 for Al 3p. A shell may have gaps between its marks, so its centre is a mean and needn't be a level. Weight in a distant band can pull a mark far out, and the centre too.", "Densities of states are of both spins, and are converged to about 5%, except beside narrow peaks and in dips. Those at the Fermi level are averaged over about 0.1 eV, so beside a steep edge they take in its tail.", "The rest of the states lies in shells that aren't named, such as most elements' outer s, or in no orbital, as between the atoms. Most metals' empty p shells aren't projected on, so their neighbours' counts and shares take in part of that weight.", "These states are calculated without spin–orbit coupling, which would split Pt 5d."], "structure": {"cell": {"a": 13.963, "b": 3.927, "c": 6.078, "beta": 104.69}, "sites": [["Pd", "4i", 0.0918, 0, 0.4505], ["Pd", "4i", 0.183, 0, 0.9111], ["Pd", "4i", 0.2721, 0, 0.3651], ["Pd", "4i", 0.4559, 0, 0.2637], ["Pt", "2a", 0, 0, 0], ["Al", "4i", 0.3632, 0, 0.8176]], "relaxed_in": "r²SCAN", "starting_structure": "a calculated one from the Alexandria database"}, "values": {"filled_shells": {"Pd 4d": {"electrons_per_atom": 9.3, "centre_eV": -2.74, "lower_mark_eV": -4.9, "upper_mark_eV": -0.7}, "Pt 5d": {"electrons_per_atom": 9.0, "centre_eV": -3.27, "lower_mark_eV": -5.3, "upper_mark_eV": -0.8}, "Al 3p": {"electrons_per_atom": 2.0, "centre_eV": -4.03, "lower_mark_eV": -6.1, "upper_mark_eV": -1.2}}, "states_at_the_fermi_level_per_eV_per_atom": 0.77, "mean_states_per_eV_per_atom_in_ranges_from_the_fermi_level": {"−1.5 to 0 eV": 1.35, "−0.3 to 0 eV": 1.05, "0 to 0.3 eV": 0.42, "0 to 1.5 eV": 0.35}, "shares_at_the_fermi_level_percent": {"Pd 4d": 75, "Pt 5d": 14, "Al 3p": 3, "the rest": 8}, "states_at_the_fermi_level_per_eV_per_atom_of_its_element": {"Pd 4d": 0.79, "Pt 5d": 1.19, "Al 3p": 0.14}}, "ground_state": {"method": "r²SCAN", "program": "our DFT code", "energy_above_hull_meV_per_atom": 27, "magnetic_order": "none"}, "notes_on_the_results": {"notes": ["Within 1.5 eV of the Fermi level the density of states, per eV and atom and averaged over about 0.1 eV, is highest (1.80) at −1.25 eV. Within 1.5 eV of the Fermi level it is lowest (0.30) at +0.30 eV."]}, "run_times": {"this_property": ["Our DFT code, r²SCAN single point with density of states (11 atoms, 600 k-points, 3,179-point k-mesh for the density of states): 55 s on 16 vCPUs (AMD EPYC)."]}}